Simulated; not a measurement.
{"formula": "KMnCl3·2H2O", "space_group": "P-1", "property": "refractive index and optical absorption", "method": {"name": "r²SCAN+U by independent particles, moved to HSE06's gap, without excitons, local fields, phonons or spin–orbit coupling", "program": "dft", "known_error": "We have no test on magnets, and in our tests on 54 other crystals with direct gaps over 1.2 eV, it missed the refractive index measured below the gap by 3% on average."}, "notes": ["In a magnet one shift for all transitions is crude, and those within an ion's own shell, which colour many such crystals, are missing.", "The onsets share the error of HSE06's gap. We have no test on such salts of divalent manganese, and in our tests on ten ionic halides without moments, to which it gave 4 to 6 eV, HSE06 was 1.1 to 2.6 eV narrower than the measured band gap.", "The remaining notes are on the crystal's structure and ground state.", "In our tests on five chlorides and bromides, the gap in r²SCAN with a U was up to 1.5 eV too narrow.", "r²SCAN+U can choose the wrong magnetic order, or give one to a crystal that really has none."], "caution": "The crystal's structure or ground state is in some doubt; see the notes after the results.", "values": {"refractive_index_at_long_wavelengths": 1.62, "electronic_permittivity": 2.63, "refractive_index_at_589_nm": 1.64, "refractive_index_at_589_nm_by_polarisation": {"at 29° from b": 1.6, "at 28° from c": 1.64, "at 37° from a": 1.67}, "birefringence_at_long_wavelengths": 0.071, "birefringence_at_589_nm": 0.075, "abbe_number": 48, "onset_of_direct_absorption_at_1_per_μm_eV": 6.29, "onset_above_band_gap_eV": 1.2, "onset_of_direct_absorption_at_10_per_μm_eV": 6.87, "direct_absorption_at_589_nm_per_μm": 0, "efficiency_of_an_ideal_solar_cell_0.5_μm_thick_by_direct_absorption_percent": 0.0}, "structure": {"cell": {"a": 6.412, "b": 6.916, "c": 9.269, "alpha": 69.12, "beta": 88.93, "gamma": 67.57}, "sites": [["K", "2i", 0.0824, 0.1414, 0.1967], ["Mn", "2i", 0.3792, 0.4673, 0.3248], ["O", "2i", 0.267, 0.2149, 0.4808], ["O", "2i", 0.4691, 0.7384, 0.166], ["H", "2i", 0.1056, 0.2653, 0.4927], ["H", "2i", 0.3452, 0.0938, 0.5805], ["H", "2i", 0.3753, 0.2775, 0.8131], ["H", "2i", 0.4537, 0.7529, 0.0573], ["Cl", "2i", 0.0027, 0.3442, 0.8341], ["Cl", "2i", 0.243, 0.7037, 0.4978], ["Cl", "2i", 0.4404, 0.7993, 0.812]], "relaxed_in": "r²SCAN+U (U = 1.7 eV on Mn)", "starting_structure": "a measured one from the Crystallography Open Database"}, "ground_state": {"method": "r²SCAN+U", "program": "dft", "energy_above_hull_meV_per_atom": 0, "magnetic_order": "ferromagnetic", "kind_of_order_is_decided_in_this_method": false}, "notes_on_the_results": {"notes": ["Every transition is moved up by 0.76 eV, which makes the least direct gap 5.09 eV, as in HSE06. That is also its band gap.", "The transition across r²SCAN+U's least direct gap, at Γ, is forbidden or nearly so: its Kane energy 2|p|²/m is under 0.01 eV. The first transition at that point whose mean Kane energy is 1 eV or more lies 1.20 eV higher.", "Direct absorption that is under 1 per μm, but can still matter in a thick piece, begins at the least direct gap of 5.09 eV.", "Some polarisation reaches 1 per μm at 6.21 eV, and at 6.46 eV all of them do, a spread of 0.25 eV. The first polarisation lies at 47° from a and the last at 46° from b, 88° apart.", "Up to 12 eV, the mean ε₂, smoothed, has a peak of 3.0 at 10.1 eV.", "The remaining notes are on the crystal's structure and ground state.", "The magnetic order is undecided, since the lowest states are too close to rank with confidence.", "The gap depends on the order: in r²SCAN+U and on the same k-points, another state, with opposed spins and no net moment, has a gap that is 0.22 eV wider."]}, "run_times": {"this_property": ["HSE06 single point with band energies (22 atoms, 18 k-points, bands at 6 k-points, spin-polarised): 47 s on 16 vCPUs (AMD EPYC).", "r²SCAN+U single point with independent-particle optics, 2 runs (22 atoms, 144 k-points, spin-polarised): 56 s (1 k-point for the optics, 51 empty bands) and 14 min (83 empty bands) on 16 vCPUs (AMD EPYC).", "Together these used 4.1 vCPU-hours."]}}